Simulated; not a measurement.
{"property": "migration barrier, by several methods", "host": "La2O3", "host_structure": "hexagonal", "defect": "interstitial Si", "charge": 0, "unpaired_electrons": 0, "definition": "The highest point of the lowest path that was found on which the guest can travel without end in at least one direction, counted from the defect's lowest form (a form is a relaxed local minimum), at a fixed charge and spin. As for diffusion in equilibrium, the path needn't pass through that form, though a guest that starts there has to get out of it first. The guest may take a host atom's site while that atom stays beside it (within 3.3 Å for the lowest form, unless the path has a lower one, and about 4.7 Å on the way, or 0.3 Å more in the larger cell). It leaves out the energy to form the defect, and any trapping at others. That path is r²SCAN's, for travel within the (0 0 1) plane. A rough first look in r²SCAN tried the charges +4, +2 and 0. This one was taken as the lowest of those over part of the gap. It needn't be the stable one at a given Fermi level.", "in_every_method": "The structures are r²SCAN's, in fixed supercells on the host's r²SCAN lattice, and the other methods' values are at those. A method shares the doubts of those that it builds on. There is no zero-point, thermal or spin–orbit term, and the two functionals have no added dispersion term. The values are for supercells with no spin polarisation, and a state with opposite moments on two parts of the defect can be lower.", "check_against_measurements": "The only measured barriers of interstitials in oxides were of H, Li and He in TiO₂, SnO₂ and In₂O₃. The methods agreed far better with each other than with those. The search can miss a lower form or path, which no later method would mend, and a measured barrier can include trapping or be along a harder direction.", "methods": [{"method": "r²SCAN", "program": "dft", "how": "Plane-wave PAW DFT, on the host's r²SCAN lattice, with the supercell fixed and all atoms free. Forms were relaxed from many starts and joined by climbing-image elastic bands, in r²SCAN at 420 eV, in 90 sites with one mean-value k-point. The search then went on from its low forms and hops in 240 sites with the Γ point. In all it took 178 relaxations and 154 bands in r²SCAN. r²SCAN's barrier is from single points on the deciding structures, at 520 eV with one mean-value k-point. Those runs were made earlier, and aren't among the times below.", "known_error": "It missed 5 measured barriers in oxides by 0.42 eV on average (at worst 1.16 too low).", "barrier_eV": 0.98}, {"method": "HSE06", "program": "dft", "how": "r²SCAN's value, plus the change from r²SCAN to HSE06 in self-consistent single points, in 90 sites at 520 eV with one mean-value k-point.", "known_error": "It missed 5 measured barriers in oxides by 0.44 eV on average (at worst 1.17 too low).", "doubts": ["Some of these results are doubtful; see the notes after them."], "barrier_eV": 1.09, "notes_on_the_results": {"doubts": ["r²SCAN's value in the smaller cell, where this and the later corrections are taken, differs from the larger cell's by 0.21 eV."]}}, {"method": "RPA+ on r²SCAN's orbitals", "program": "dft", "how": "r²SCAN's value, plus the change from r²SCAN to exact exchange with random-phase correlation and a local short-range correction, evaluated once on r²SCAN's orbitals. That is for the whole cell of 90 sites at 500 eV, without the cores' correlation, at the one k-point (½, ½, 0).", "known_error": "It missed 5 measured barriers in oxides by 0.47 eV on average (at worst 1.16 too low). Another k-point moved its change by up to 0.24 eV in a test with a small gap, and by 0.03 or less in four others.", "barrier_eV": 1.07, "each_run_with_its_scf": ["35.7 minutes on 32 vCPUs, with 26 GiB", "36.5 minutes on 32 vCPUs, with 26 GiB"]}, {"method": "RPA+ on HSE06's orbitals", "program": "dft", "how": "HSE06's value, plus the change from HSE06 to exact exchange with random-phase correlation and a local short-range correction, evaluated once on HSE06's orbitals. That is for the whole cell of 90 sites at 500 eV, without the cores' correlation, at the one k-point (½, ½, 0).", "known_error": "It missed 5 measured barriers in oxides by 0.47 eV on average (at worst 1.16 too low). Other k-points moved its change by up to 0.05 eV in five hops in Si and Ge.", "barrier_eV": 1.03, "each_run_with_its_scf": ["47.7 minutes on 32 vCPUs, with 42 GiB", "47.5 minutes on 32 vCPUs, with 42 GiB"]}, {"method": "CCSD(T) embedded in RPA+", "program": "dft", "how": "The value in RPA+ on HSE06's orbitals, plus the change when coupled cluster with singles, doubles and perturbative triples replaces it for 92 electrons on and around 1 Si, 3 O and 8 La, in the same cell and at the same k-point. It keeps about 8 to 11 virtual natural orbitals for each occupied one, with an MP2 correction for more. The rest of the crystal stays in RPA+.", "known_error": "It missed 5 measured barriers in oxides by 0.46 eV on average (at worst 1.13 too low). A larger region or more virtual orbitals moved it by up to 0.03 eV in five simple closed-shell hops.", "barrier_eV": 1.09, "each_run_with_its_scf_and_rpa": ["202.7 minutes on 60 vCPUs, with 69 GiB", "150.9 minutes on 60 vCPUs, with 70 GiB"]}], "warnings_in_those_runs": {"correlation_precision": "With these settings, the correlated method runs partly below double precision."}, "structures": {"about": "r²SCAN's places in the smaller cell, in Å, of the atoms near the change, at the minimum and then at the saddle, where like atoms are paired by nearness. The saddle needn't lie beside the minimum, so the arrows needn't show a single hop, and an atom's periodic image may be nearer to the guest than the place that is shown. A star marks CCSD(T)'s region.", "unit_cell_ang": [[3.936, 0.0, 0.0], [-1.968, 3.408, 0.0], [0.0, 0.0, 6.124]], "supercell_ang": [[-5.904, 10.225, 0.0], [-5.904, -10.225, 0.0], [0.0, 6.817, 12.248]], "atoms": ["Si* 0.00 0.00 0.00 → 0.20 1.22 0.45", "O* 1.76 -1.81 2.04 → 1.76 -1.67 1.02", "O* -0.35 1.57 0.70 → -1.29 1.92 0.09", "O* 1.53 0.48 -0.70 → 1.12 0.70 -0.91", "La* 3.71 -2.95 1.66 → 3.68 -2.88 1.57", "La* -0.35 -2.75 1.57 → -0.32 -2.75 1.57", "La* 1.83 0.56 1.94 → 1.94 0.36 2.25", "La* -0.43 1.87 -1.95 → -0.54 2.01 -2.20", "La* -2.38 0.52 1.80 → -2.33 0.51 1.79", "La* -0.30 3.89 1.48 → -0.34 3.96 1.42", "La* 1.62 -1.78 4.54 → 1.60 -1.88 4.69", "La* 1.64 -1.80 -1.79 → 1.58 -1.66 -1.48", "O -0.31 3.99 -0.96 → -0.32 4.14 -1.11", "O -2.44 0.62 -2.04 → -2.38 0.51 -2.02", "O 1.70 -4.38 3.18 → 1.64 -3.97 3.14", "O 3.94 -0.39 3.13 → 3.89 -0.74 3.06", "O 3.47 -2.79 -0.73 → 3.58 -2.80 -0.89", "O -0.61 -0.48 3.26 → -0.36 -0.77 3.28", "O -0.23 -2.89 -0.83 → -0.30 -2.85 -0.81", "O -2.38 -1.64 0.83 → -2.34 -1.61 0.80", "O -4.15 1.61 0.73 → -4.20 1.61 0.84", "La -2.20 -1.68 -1.57 → -2.26 -1.76 -1.60", "O -2.30 2.71 3.07 → -2.19 2.75 3.06", "O 1.54 2.84 3.00 → 1.73 2.87 3.23"]}, "run_times": ["r²SCAN single point, in the DFT code, 2 runs (91 atoms): 16 to 17 s each on 16 vCPUs (AMD EPYC).", "HSE06 single point, in the DFT code, 2 runs (91 atoms): 78 to 82 s each on 16 vCPUs (AMD EPYC).", "RPA+ single point on r²SCAN's orbitals, in the DFT code, 2 runs (91 atoms): 2,142 to 2,191 s each on 32 vCPUs (AMD EPYC).", "RPA+ single point on HSE06's orbitals, in the DFT code, 2 runs (91 atoms): 2,854 to 2,862 s each on 32 vCPUs (AMD EPYC).", "CCSD(T) within RPA+ single point on HSE06's orbitals, in the DFT code, 2 runs (91 atoms): 9,056 to 12,162 s each on 60 vCPUs (Intel Xeon)."]}